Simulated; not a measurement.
{"formula": "LaCuNb2O7Cl", "space_group": "P4/mmm", "property": "effective masses", "method": {"name": "r²SCAN without spin–orbit coupling or phonons, as the bare bands' conductivity masses, averaged over each edge's carriers at 300 K", "program": "The DFT code and BoltzTraP2 26.3.1"}, "notes": ["A carrier's mass is the harmonic mean over directions.", "The distance to the next band is the least at one k-point, among the states within 0.1 eV of the edge.", "The masses are averaged over magnetic domains.", "The moments are held in their order, which a real crystal may have lost at 300 K. Another order, even of nearly the same energy, can halve or double a heavy mass.", "Values are capped at 50 mₑ. A heavier mass is only rough, and the interpolation's noise can make it far too light.", "The remaining notes are on the crystal's structure and ground state.", "A real form can lie above another if it is made at high pressure or temperature. DFT can also misrank two forms, as r²SCAN puts rutile above anatase, and hcp Co above bcc.", "r²SCAN can choose the wrong magnetic order, or give one to a crystal that really has none."], "caution": "Some of these results are doubtful; see the notes after them.", "structure": {"cell": {"a": 3.866, "c": 11.746}, "sites": [["La", "1a", 0, 0, 0], ["Cu", "1d", 0.5, 0.5, 0.5], ["Nb", "2h", 0.5, 0.5, 0.1937], ["O", "1c", 0.5, 0.5, 0], ["O", "2h", 0.5, 0.5, 0.345], ["O", "4i", 0, 0.5, 0.1561], ["Cl", "1b", 0, 0, 0.5]], "relaxed_in": "r²SCAN", "starting_structure": "a calculated one from the Materials Project"}, "values": {"electron_mass_mₑ": 3.2, "electron_masses_by_direction_mₑ": {"in the ab plane": 3.1, "along c": 3.2}, "electron_density_of_states_mass_mₑ": 5.0, "effective_density_of_conduction_states_at_300_K_per_cm3": 2.8e+20, "distance_to_the_next_conduction_band_of_its_spin_eV": 0.38, "hole_mass_mₑ": 1.2, "hole_masses_by_direction_mₑ": {"in the ab plane": 0.82, "along c": "over 50"}, "hole_density_of_states_mass_mₑ": 3.2, "effective_density_of_valence_states_at_300_K_per_cm3": 1.4e+20, "distance_to_the_next_valence_band_of_its_spin_eV": 0.64}, "ground_state": {"method": "r²SCAN", "program": "dft", "energy_above_hull_meV_per_atom": 47, "magnetic_order": "antiferromagnetic"}, "notes_on_the_results": {"notes": ["Holes: 0.82 mₑ in the ab plane and over 1900 along c, with a harmonic mean of 1.22. Their density-of-states mass, with all bands and valleys, is 3.18 mₑ. At the edge's own wavevector, the next band of its spin lies 0.73 eV lower. Among the states within 0.1 eV of the edge, that vertical distance falls to about 0.64 eV.", "HSE06 puts a band edge in another valley, so the masses may differ from these.", "The gap of these bands, 0.85 eV, is well under HSE06's, 2.52, but HSE06 can overstate the gaps of such compounds, so either may be the nearer.", "The magnetic cell is twice as large as the crystal's primitive cell. That folds the bands, so the next band can be the same one, brought from another wavevector.", "The remaining notes are on the crystal's structure and ground state.", "Another structure of this formula, one from the Materials Project in space group Pbam, lies 17 meV per atom below the crystal.", "Without a U, the gap in r²SCAN of a compound with moments on an open d shell can be several times too narrow."], "on_the_method": {"known_error": "We have no test on magnets or on bands as narrow as its electrons', whose masses depend strongly on the functional, and whose real carriers often hop as small polarons."}}, "run_times": {"this_property": ["r²SCAN single point with band energies, 6 runs (24 atoms, 400 k-points, spin-polarised): from 25 s (bands at 39 k-points) to 86 s (bands at 320 k-points) on 16 vCPUs (AMD EPYC), summing to 6.0 min.", "BoltzTraP2, band interpolation and Boltzmann transport (24 atoms, 6 bands, 473 irreducible k-points): 4 s on 4 vCPUs (AMD EPYC).", "Together these used 95 vCPU-minutes."]}}